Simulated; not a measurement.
{"formula": "Eu2B5O9Br", "space_group": "Pnn2", "property": "magnetic ordering temperature, exchange couplings and magnons", "method": {"name": "r²SCAN+U (U = 5.4 eV on Eu) linear response, with a classical Monte Carlo", "program": "The DFT code and UppASD 6.0.2", "known_error": "It gave 0.5 to 2.9 times the measured one, and came within a quarter for none."}, "notes": ["These values belong to the calculated collinear order, which may well not be the real one, and another order would have others.", "The spins are turned slightly, with all the electrons free to relax, and the energy is mapped on E = −Σ J e·e over pairs of unit vectors, so a positive J favours parallel spins.", "The model leaves out anisotropy, which can hold a collinear order against a small gain.", "The Curie–Weiss temperature is much rougher than an ordering temperature, and can have the wrong sign where couplings compete.", "A coupling's neighbours are the number of such pairs that an atom of its first site has, on average.", "With the same couplings, quantum spins S would have mean-field and Curie–Weiss temperatures (S + 1)/S times as large as these classical ones.", "The model leaves out the spins' dipolar energy, which matters where they order at a few kelvin.", "With a U the couplings and magnons may still be too strong. Classical spins order too low, which can hide that in the temperature.", "An element's sites are numbered as they come in the structure.", "The remaining notes are on the crystal's structure and ground state.", "r²SCAN can make the volume of a compound of divalent Eu 5% too small.", "r²SCAN puts europium's filled 4f states too high, so the real gap may be much wider than r²SCAN's.", "r²SCAN can choose the wrong magnetic order, or give one to a crystal that really has none."], "caution": "Some of these results are doubtful; see the notes after them.", "values": {"curie_temperature_K": null, "mean_field_temperature_K": null, "curie_weiss_temperature_K": 2.2, "model_keeps_the_order": false, "magnon_bandwidth_meV": null, "mean_spins_with_what_they_induce_μB": {"Eu1": 7.0, "Eu2": 7.0}, "chief_couplings": [{"pair": "Eu1–Eu2", "distance_Å": 3.99, "neighbours": 1, "J_meV": 0.3}, {"pair": "Eu1–Eu2", "distance_Å": 4.13, "neighbours": 1, "J_meV": 0.21}, {"pair": "Eu1–Eu2", "distance_Å": 4.44, "neighbours": 1, "J_meV": 0.03}, {"pair": "Eu1–Eu2", "distance_Å": 5.18, "neighbours": 1, "J_meV": 0.11}, {"pair": "Eu2–Eu2", "distance_Å": 5.46, "neighbours": 1, "J_meV": 0.1}, {"pair": "Eu2–Eu2", "distance_Å": 6.02, "neighbours": 1, "J_meV": -0.26}]}, "structure": {"cell": {"a": 11.377, "b": 11.508, "c": 6.48}, "sites": [["Eu", "4c", 0.0519, 0.2454, 0], ["Eu", "4c", 0.2376, 0.4665, 0.3444], ["B", "4c", 0.0015, 0.7502, 0.4687], ["B", "4c", 0.1734, 0.7248, 0.6963], ["B", "4c", 0.2006, 0.813, 0.3444], ["B", "4c", 0.2212, 0.2048, 0.5282], ["B", "4c", 0.2365, 0.0358, 0.3054], ["O", "4c", 0.0459, 0.715, 0.6533], ["O", "4c", 0.0725, 0.7924, 0.3158], ["O", "4c", 0.1158, 0.2622, 0.4249], ["O", "4c", 0.1799, 0.7535, 0.9143], ["O", "4c", 0.2125, 0.0763, 0.4977], ["O", "4c", 0.2282, 0.2214, 0.7479], ["O", "4c", 0.228, 0.8148, 0.5662], ["O", "4c", 0.2319, 0.9231, 0.244], ["O", "4c", 0.2318, 0.6122, 0.65], ["Br", "2a", 0, 0, 0.8669], ["Br", "2b", 0, 0.5, 0.1278]], "relaxed_in": "r²SCAN", "starting_structure": "a calculated one from the Materials Project"}, "ground_state": {"method": "r²SCAN", "program": "dft", "energy_above_hull_meV_per_atom": 0, "magnetic_order": "ferromagnetic"}, "notes_on_the_results": {"notes": ["Europium's couplings are weak, so they can be sensitive to the PAW data, to the U, and to the orbitals on which that acts, which here are orthogonalised pseudo-atomic ones.", "In this calculation it is an insulator.", "All of one atom's couplings add up to: Eu1 +0.62, Eu2 +0.53 meV. The model fades them out between 7 and 14 Å, and each sum is of the faded ones, though the chief couplings are given whole.", "Cooled in UppASD, the model ends in another collinear order, 0.10 meV per spin below this order. That gain is 25.9% of the cooled state's energy. In that state the Eu1–Eu2 pairs at 4.44 Å that are parallel in this order have a mean cosine of −1.00, and the Eu2–Eu2 pairs at 6.02 Å that are parallel in this order have a mean cosine of −1.00.", "In a classical Monte Carlo (UppASD) the cooled state orders at 1.6 K, against 3.1 K in mean field. Since that state isn't the collinear order that was calculated, neither of its temperatures is given as a value. Couplings from small turns may not hold so far from the calculated order, so they suggest only that turning some spins would lower it.", "The response is on a k-mesh of 45 points, with a smearing of 0.05 eV."]}, "run_times": {"this_property": ["r²SCAN+U single point (68 atoms, 24 k-points, spin-polarised, light settings): 40 s on 16 vCPUs (Intel Xeon).", "r²SCAN+U single point with exchange couplings (68 atoms, 45 k-points, spin-polarised): 12 min on 60 vCPUs (Intel Xeon).", "UppASD, classical Heisenberg Monte Carlo temperature scan with the model's ground state (8 spins and 452 couplings per cell, supercells of some thousands of spins): 1.7 min on 2 vCPUs (AMD EPYC).", "Together these used 12 vCPU-hours."]}}